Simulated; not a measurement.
{"formula": "MgZn2Ti3O8", "space_group": "C2/m", "property": "altermagnetism and spin splitting", "method": {"name": "r²SCAN+U (U = 1.4 eV on Ti)", "program": "dft", "known_error": "Its classing of a given order agreed with a second analysis for all 137 antiferromagnets in our tests, so it is as sure as the calculated order and structure."}, "notes": ["The remaining notes are on the crystal's structure and ground state.", "r²SCAN+U can choose the wrong magnetic order, or give one to a crystal that really has none.", "A U can give moments to a compound with one d electron that really has none, as it does the metal SrVO₃, and VO₂, whose ions really pair.", "With a U, an order of the d orbitals can distort a crystal far more than it really does."], "caution": "The crystal's structure or ground state is in some doubt; see the notes after the results.", "structure": {"cell": {"a": 10.315, "b": 6.004, "c": 5.97, "beta": 124.6}, "sites": [["Mg", "2a", 0, 0, 0], ["Zn", "4i", 0.3775, 0, 0.1325], ["Ti", "2c", 0, 0, 0.5], ["Ti", "4f", 0.25, 0.25, 0.5], ["O", "4i", 0.2374, 0, 0.7284], ["O", "4i", 0.2444, 0, 0.2756], ["O", "8j", 0.0066, 0.2275, 0.2668]], "relaxed_in": "r²SCAN+U (U = 1.4 eV on Ti)", "starting_structure": "a calculated one from the Materials Project"}, "values": {"is_altermagnet": false, "largest_spin_moment_within_a_sphere_μB": 0.61, "best_other_order_less_best_altermagnet_meV_per_magnetic_atom": -19}, "ground_state": {"method": "r²SCAN+U", "program": "dft", "energy_above_hull_meV_per_atom": 32, "magnetic_order": "antiferromagnetic"}, "notes_on_the_results": {"notes": ["In the calculated order, spins are parallel out to 3.00 Å, and opposed in all of the Ti2–Ti2 pairs at 5.16 Å and in all at 5.22 Å. An element's sites are numbered as they come in the structure. The real crystal's pattern can be another.", "It isn't an altermagnet, since a translation takes one spin's atoms to the other's, which makes the two spins' bands the same at every k-point. Of the orders that were searched, the best altermagnet lies 19 meV per magnetic atom higher. That compares the best order of each sort on the structure and k-points of the search's rougher runs, and so leaves out what each gains by relaxing.", "The remaining notes are on the crystal's structure and ground state.", "The crystal's relaxation began in space group R-3m with 14 atoms in the primitive cell, and didn't keep that symmetry.", "Learned potentials relaxed some other structures of this formula and put them higher, and DFT didn't calculate them, so one may still be lower."]}}